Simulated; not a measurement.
{"property": "core-level binding energies and their shifts (XPS)", "surface": "bare Ge(100), with buckled dimers (p(2×2))", "species": "C4F6 (hexafluorobutadiene), adsorbed whole. 2 of its C are each bonded to 1 Ge of the surface.", "structure_from": "r²SCAN+rVV10 in our DFT code relaxed it, after a search with a learned potential. It's the lowest structure found in which the adsorbate stays whole, and its reactions, which may lead lower, weren't searched for. In that functional it lies at -2.24 eV from the clean slab and the free adsorbate.", "series": ["Core levels after adsorption of the fluorocarbons on bare Ge(100), with buckled dimers (p(2×2)), changing the carbon frame", "Core levels after adsorption of C4F6 on the bare (100) faces of group IV, changing the crystal", "Core levels after adsorption of C4F6 on Ge(100), changing how the surface is ended"], "slab": "The slab was cut from the bulk crystal, with 7 atomic layers and an H-capped back. The lowest 2 layers and their H are held. Here its cell has 56 Ge, 16 H, 6 F and 4 C in all, on 1.28 nm², which makes 0.78 of the added species per nm². The p(2×2) buckling stands in for the real face's closely related c(4×2).", "definition": "A binding energy is the energy that takes one electron out of that atom's core shell, with the other electrons relaxed and the nuclei held, as in the main line of an X-ray photoelectron spectrum (XPS). It counts from the clean face's vacuum level, with the substrate's own lines held where they are on the clean face, as spectra are aligned in practice. A measured spectrum counts from the sample's Fermi level, and so lies several eV lower, so it's the distances between the lines here, the substrate's included, that compare with one. A shift is this line less the other, so that a positive one is a higher binding energy. Its initial-state part is the change in the depth of the shell's Kohn–Sham level without a hole, and its final-state part is the rest, which is negative where the hole is better screened. Satellites, multiplets and vibrations are left out.", "method": "Plane-wave PAW DFT in VASP 6.6.1, in r²SCAN, HSE06 and PBEsol, all on that one structure, with a cutoff of 450 eV, real-space projectors, Gaussian smearing of 0.05 eV, a shifted 2×2 mesh, and the Coulomb kernel cut off across the vacuum. The PAW files are Ge_d, H, F and C. Each energy is the difference of two self-consistent total energies, with and without the hole (ΔSCF). The hole is spherical and has no spin, and the rest of the core is frozen. The runs have no spin. The electron leaves the slab. Our own classical correction turns the thin slab, with a hole in every cell, into a thick solid with one hole. It treats the hole as a charge in a layered dielectric (after Komsa and Pasquarello, Phys. Rev. Lett. 110, 095505, 2013), whose permittivity is the slab's own answer to a field in r²SCAN. With a hole the bands' fillings are held, with few or no empty bands, so VASP's warnings of too few bands and of their order are expected. The energy is minimised until a step gains under 3 meV, or for at most 16 steps (twice, if those still gain over 30), in PBEsol from the ground state's orbitals, and then in each other functional from the last one's. That aims at the state which grows out of the ground state, though where the hole pulls an empty level down, electrons can drift into it. Ge's 3d shell is in the valence, so a hole in its 3p shell stands in for one in 3d. HSE06 took one point of that mesh, plus r²SCAN's change from there to the whole mesh. Charges are Bader's, from critic2, and count the hole's own. They're only a rough guide to a shift, since a hole makes its atom's basin swell, and the border between two atoms of one element moves easily. So a species' gain of Bader electrons overstates what the hole draws from the slab, most of all where its atom is bonded to the surface. A bond here is a distance within about 0.4 Å of the sum of two covalent radii.", "scale": "The calculation gives only differences, so each functional is made to match one measured line of each element, which no shift depends on: C 1s at 290.84 eV in CH4 gas (as given by Wang and Chong, 2025); F 1s at 694.31 eV in HF gas (as given by Beach, 1985); Ge 3d5/2 at 36.85 eV in GeH4 gas (our estimate from the unresolved doublet's 36.9 eV in Perry and Jolly, 1973, on a later calibration).", "known_errors": "Our lab check was on bare and ended faces of Si, Ge, diamond and SiC, small organic molecules on Si and Ge, and bare III–V faces. r²SCAN missed 31 measured shifts between two lines of one element in one sample by 0.12 eV on average, or 25% of their mean size (HSE06 by 0.12 eV and PBEsol by 0.14 eV), and by 0.6 at most, and had the right sign in 24 of the 25 of 0.2 eV or more. It missed 6 distances between lines of unlike elements by 0.17 eV on average, or 0.06% (HSE06 by 0.16 eV and PBEsol by 0.24 eV), and by 0.3 at most. In a change of those from one species or surface to another it missed by 0.23 eV, or 25% of the changes' mean size. That met our own marks. It had no case like this one, with such a species on this sort of substrate, so these values' errors may be larger. On the molecules by which we chose the PAW files, r²SCAN's shifts differed on average from those of all-electron PySCF, whose whole core relaxes, by 0.05 eV for C (1%; 10 molecules; 0.03 eV in the final-state part alone), 0.03 eV for F (3%; 8 molecules; 0.01 eV in the final-state part alone) and 0.04 eV for Ge (1%; 5 molecules; 0.10 eV in the final-state part alone). In tests on a few insulators and semiconductors, a line moved by 0.03 eV on average and 0.16 at most with the holes twice as far apart, at the same coverage (21 holes, in PBEsol); by 0.03 eV on average and 0.10 at most with a thicker slab (9 holes, in PBEsol); by 0.01 eV on average and 0.08 at most with a finer k-mesh (15 holes, in PBEsol); by 0.03 eV on average and 0.13 at most with a cutoff of 600 eV and exact projectors (9 holes, in r²SCAN). No shift of a surface species from a free molecule was checked against measurements, and such a one also has the error of the face's vacuum level. The lines are for this coverage, and include the field of the species in the other cells. In three PBEsol tests outside metals, a quarter of the coverage moved a line by 0.14 to 0.37 eV, or 14 to 27% of the species' change to the vacuum level. A line also depends on its structure: bonds 0.02 Å shorter moved one molecule's Hf 4f by 0.22 eV.", "substrate": {"about": "Its own lines are of a hole on one atom near the clean slab's middle, which is only 4 Å under its outermost atoms, moved by their initial-state shifts to the mean of that element's atoms there.", "binding_energy_eV": {"Ge 3d5/2": {"r²SCAN": 33.8, "HSE06": 33.82, "PBEsol": 33.82}}, "standard_deviation_of_those_atoms'_levels_in_r²SCAN_eV": {"Ge": 0.07}, "electronic_permittivity_in_the_slab's_middle_in_r²SCAN": 17.3, "change_of_the_vacuum_level_from_the_clean_face's_in_r²SCAN_eV": 0.56}, "lines": [{"line": "C 1s", "atom": "C1", "which_is": "C in C4F6, bonded to 2 F and C, and to Ge of the surface", "atoms_like_it_with_itself": 1, "bond_lengths_ang": {"F": [1.37, 1.37], "C": [1.5], "surface Ge": [2.05]}, "height_over_the_clean_face's_outermost_heavy_atom_ang": 1.4, "binding_energy_eV": {"r²SCAN": 293.08, "HSE06": 293.19, "PBEsol": 293.04}, "shifts": [{"from": "free C4F6's C bonded to 2 F and C", "eV": {"r²SCAN": -3.01, "HSE06": -3.07, "PBEsol": -2.92}, "initial-state_part_in_r²SCAN_eV": -0.82, "final-state_part_in_r²SCAN_eV": -2.19}], "in_r²SCAN": {"bader_charge_without_and_with_the_hole_e": [0.97, 0.18], "species'_gain_of_bader_electrons_with_the_hole": 0.5, "correction_for_the_hole's_images_already_included_eV": 2.44}}, {"line": "C 1s", "atom": "C2", "which_is": "C in C4F6, bonded to 2 F and C, and to Ge of the surface", "atoms_like_it_with_itself": 1, "bond_lengths_ang": {"F": [1.36, 1.37], "C": [1.5], "surface Ge": [2.03]}, "height_over_the_clean_face's_outermost_heavy_atom_ang": 1.4, "binding_energy_eV": {"r²SCAN": 293.47, "HSE06": 293.6, "PBEsol": 293.38}, "shifts": [{"from": "free C4F6's C bonded to 2 F and C", "eV": {"r²SCAN": -2.63, "HSE06": -2.67, "PBEsol": -2.58}, "initial-state_part_in_r²SCAN_eV": -0.4, "final-state_part_in_r²SCAN_eV": -2.23}], "in_r²SCAN": {"bader_charge_without_and_with_the_hole_e": [0.97, 0.18], "species'_gain_of_bader_electrons_with_the_hole": 0.53, "correction_for_the_hole's_images_already_included_eV": 2.46}}, {"line": "F 1s", "atom": "F3", "which_is": "F in C4F6, bonded to C", "atoms_like_it_with_itself": 4, "bond_lengths_ang": {"C": [1.37]}, "height_over_the_clean_face's_outermost_heavy_atom_ang": 2.0, "binding_energy_eV": {"r²SCAN": 691.14, "HSE06": 691.07, "PBEsol": 691.15}, "shifts": [{"from": "free C4F6's F bonded to C (the mean of 4 such atoms, at 694.78 eV in r²SCAN)", "eV": {"r²SCAN": -3.64, "HSE06": -3.76, "PBEsol": -3.61}, "initial-state_part_in_r²SCAN_eV": -1.58, "final-state_part_in_r²SCAN_eV": -2.06}], "in_r²SCAN": {"bader_charge_without_and_with_the_hole_e": [-0.67, 0.04], "species'_gain_of_bader_electrons_with_the_hole": 0.34, "range_of_the_like_atoms'_initial-state_shifts_from_this_one_eV": [-0.1, 0.3], "correction_for_the_hole's_images_already_included_eV": 2.58}}, {"line": "F 1s", "atom": "F4", "which_is": "F in C4F6, bonded to C", "atoms_like_it_with_itself": 2, "bond_lengths_ang": {"C": [1.34]}, "height_over_the_clean_face's_outermost_heavy_atom_ang": 1.5, "binding_energy_eV": {"r²SCAN": 691.99, "HSE06": 691.95, "PBEsol": 691.95}, "shifts": [{"from": "free C4F6's F bonded to C (the mean of 2 such atoms, at 693.71 eV in r²SCAN)", "eV": {"r²SCAN": -1.72, "HSE06": -1.82, "PBEsol": -1.75}, "initial-state_part_in_r²SCAN_eV": 0.05, "final-state_part_in_r²SCAN_eV": -1.77}], "in_r²SCAN": {"bader_charge_without_and_with_the_hole_e": [-0.66, 0.05], "species'_gain_of_bader_electrons_with_the_hole": 0.28, "correction_for_the_hole's_images_already_included_eV": 2.53}}, {"line": "C 1s", "atom": "C5", "which_is": "C in C4F6, bonded to 2 C and F", "atoms_like_it_with_itself": 2, "bond_lengths_ang": {"C": [1.34, 1.5], "F": [1.34]}, "height_over_the_clean_face's_outermost_heavy_atom_ang": 1.4, "doubt": "Its energy was slow to settle, probably as electrons drifted into a level that the hole pulls down. So every functional's value may include some or all of that transfer, and a measured line may be split, or lie higher. ", "binding_energy_eV": {"r²SCAN": 291.6, "HSE06": 291.7, "PBEsol": 291.55}, "shifts": [{"from": "free C4F6's C bonded to 2 C and F", "eV": {"r²SCAN": -2.57, "HSE06": -2.63, "PBEsol": -2.55}, "initial-state_part_in_r²SCAN_eV": -0.22, "final-state_part_in_r²SCAN_eV": -2.35}], "in_r²SCAN": {"bader_charge_without_and_with_the_hole_e": [0.51, -0.52], "species'_gain_of_bader_electrons_with_the_hole": 0.41, "correction_for_the_hole's_images_already_included_eV": 2.46}}, {"line": "Ge 3d5/2", "atom": "Ge6", "which_is": "surface Ge bonded to 3 Ge, and to C of the species", "atoms_like_it_with_itself": 1, "bond_lengths_ang": {"Ge": [2.46, 2.46, 2.6], "species C": [2.05]}, "height_over_the_clean_face's_outermost_heavy_atom_ang": -0.4, "binding_energy_eV": {"r²SCAN": 33.53, "HSE06": 33.56, "PBEsol": 33.57}, "shifts": [{"from": "the substrate's own line", "eV": {"r²SCAN": -0.27, "HSE06": -0.26, "PBEsol": -0.25}, "initial-state_part_in_r²SCAN_eV": -0.39, "final-state_part_in_r²SCAN_eV": 0.12}], "in_r²SCAN": {"bader_charge_without_and_with_the_hole_e": [0.27, -0.01], "correction_for_the_hole's_images_already_included_eV": 2.2}}, {"line": "Ge 3d5/2", "atom": "Ge7", "which_is": "surface Ge bonded to 3 Ge, and to C of the species", "atoms_like_it_with_itself": 1, "bond_lengths_ang": {"Ge": [2.44, 2.44, 2.51], "species C": [2.03]}, "height_over_the_clean_face's_outermost_heavy_atom_ang": -0.5, "binding_energy_eV": {"r²SCAN": 34.14, "HSE06": 34.23, "PBEsol": 34.11}, "shifts": [{"from": "the substrate's own line", "eV": {"r²SCAN": 0.34, "HSE06": 0.41, "PBEsol": 0.29}, "initial-state_part_in_r²SCAN_eV": 0.23, "final-state_part_in_r²SCAN_eV": 0.11}], "in_r²SCAN": {"bader_charge_without_and_with_the_hole_e": [0.33, 0.02], "correction_for_the_hole's_images_already_included_eV": 2.21}}], "agreement_of_the_functionals": {"shifts_whose_sign_they_agree_on": 7, "shifts_whose_sign_they_disagree_on": 0, "their_mean_span": "0.10 eV, or 5% of the shifts' mean size"}, "clean_face's_top_atoms'_binding_energies_in_r²SCAN_eV": ["Ge bonded to 3 Ge, 0.0 Å deep: 33.29", "Ge bonded to 4 Ge, 1.6 Å deep: 33.65", "Ge bonded to 3 Ge, 0.8 Å deep: 33.86"], "structure": {"about": "In Å, with z along the outward normal. The atoms with lines are numbered, and the rest of the species and the slab's nearest atoms follow.", "cell_ang": [[11.313, 0.0, 0.0], [0.0, 11.313, 0.0], [0.0, 0.0, 22.0]], "atoms": ["C1 0.00 0.00 0.00", "C2 2.90 -2.70 -0.02", "F3 0.70 0.99 0.62", "F4 2.94 -0.33 0.11", "C5 0.81 -1.26 -0.02", "Ge6 -0.63 0.67 -1.83", "Ge7 3.31 -3.23 -1.94", "F -1.11 -0.25 0.77", "F 0.05 -2.35 -0.19", "C 2.14 -1.41 0.05", "F 4.08 -2.54 0.65", "F 2.21 -3.70 0.60", "Ge 4.24 -1.31 -3.11", "Ge 1.37 -4.16 -3.08", "Ge -1.61 -1.26 -2.99", "Ge 1.32 1.65 -2.97", "Ge 5.07 -5.01 -2.22", "Ge -2.42 2.48 -1.31", "Ge 2.35 3.34 -1.38", "Ge -3.28 -2.29 -1.38", "Ge 2.78 -5.52 -4.61", "Ge 5.60 -2.72 -4.63", "Ge -2.88 0.09 -4.57", "Ge -0.02 2.93 -4.56"]}, "run_times": ["the ground state of a slab in VASP, in PBEsol and then r²SCAN, with its answer to a field (82 atoms): 947 s on 16 vCPUs (Intel Xeon).", "the ground state of a slab in VASP, in PBEsol and then r²SCAN and then HSE06 (82 atoms): 2,145 s on 16 vCPUs (Intel Xeon).", "a core hole of a slab in VASP, in PBEsol and then r²SCAN, 7 runs (82 atoms): 486 to 690 s each on 16 vCPUs (AMD EPYC, Intel Xeon).", "a core hole of a slab in VASP, in PBEsol and then r²SCAN and then HSE06, 7 runs (82 atoms): 1,382 to 1,828 s each on 16 vCPUs (Intel Xeon)."]}